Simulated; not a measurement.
{"formula": "Zr3CoGa", "space_group": "C2/m", "property": "magnetic ground state among collinear orders", "method": {"name": "r²SCAN", "program": "dft", "known_error": "On metals of V to Ni other than oxides and halides in our tests, it told rightly whether a magnet has a net moment or is an antiferromagnet in 82 of 96, made strong magnets' net moments 14% too large on average, and gave moments to 13 of 22 that have no magnetic order. Its competing phases and elements may have used any of our builds. Put on one zero, their energies agreed within 0.13 meV per atom in nine of ten, but about one magnetic run in fifty ended in another state."}, "notes": ["The moments are spins alone, and a site's is that within a sphere whose radius is about 0.4 of its atom's shortest bond.", "A label such as Zr1 counts that element's sites, in the structure's order.", "r²SCAN puts the magnetic metals Cr, Fe and Co too low in energy beside many of their compounds, so one that has been made can seem unstable, most of all where that element is among its competing phases.", "Plain r²SCAN's moments in the antiferromagnetic metals that we tested were about right where the measured ones are large, but 1 to 2 μB too high where those are about 2 μB or less. Plain r²SCAN also gives moments, small or large, to many metals that have no magnetic order."], "caution": "Some of these results are doubtful; see the notes after them.", "values": {"magnetic_order": "antiferromagnetic", "kind_of_order_is_decided_in_this_method": false, "net_moment_μB_per_formula_unit": 0.0, "site_moments_μB": {"Zr1": [0.08, -0.08], "Co": [0.63, -0.63]}, "list_of_orders": [{"order": "the ground state's order (spins opposed in none of the Co–Co pairs at 3.68 Å, all at 4.74 Å and all at 7.15 Å)", "energy_meV_per_magnetic_atom": -1.9}, {"order": "parallel spins", "energy_meV_per_magnetic_atom": 0}, {"order": "spins opposed in none of the Co–Co pairs at 3.68 Å, all at 4.74 Å and none at 7.15 Å", "energy_meV_per_magnetic_atom": 1.1}, {"order": "spins opposed in none of the Co–Co pairs at 3.68 Å, none at 4.74 Å and all at 7.15 Å", "energy_meV_per_magnetic_atom": 2.1}]}, "structure": {"cell": {"a": 9.368, "b": 5.935, "c": 7.593, "beta": 114.09}, "sites": [["Zr", "4i", 0.0122, 0, 0.2225], ["Zr", "4i", 0.293, 0, 0.6663], ["Zr", "4i", 0.3054, 0, 0.1317], ["Co", "4g", 0, 0.3098, 0], ["Ga", "4h", 0, 0.2892, 0.5]], "relaxed_in": "r²SCAN", "starting_structure": "a calculated one from the Alexandria database"}, "ground_state": {"method": "r²SCAN", "program": "dft", "energy_above_hull_meV_per_atom": 147}, "notes_on_the_results": {"notes": ["By their coarse meshes of k-points, the list's energies can be several meV off.", "The magnetic order is undecided, since the lowest states are too close to rank with confidence. One of them has a net moment of 0.3 μB per formula unit, and the values are for another. Spins are parallel out to 3.68 Å, and opposed in all of the Co–Co pairs at 4.74 Å and in all at 5.54 Å. The spins form alternating (100) layers, 4.3 Å apart.", "This is the lowest state found from 12 collinear starts. The list's distances and energies, per Co, are from rougher runs with fewer k-points, on the structure relaxed from parallel spins. With the full k-points, and relaxed only where that promised a gain, this state lies 1.7 meV per Co below parallel spins. Relaxing this order promised next to no gain, so its structure is the one to which the parallel start relaxed. The list leaves out further states, from +11.6 up."]}}